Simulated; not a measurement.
{"film": "amorphous Si₂N₂O", "gas": "He", "method": "Plane-wave PAW DFT in VASP 6.6.1, at Γ, in fixed periodic cells with one neutral molecule or atom of the gas. The learned potential PET-MAD-S 1.6, with D3, proposed the sites and paths, and chose the optimiser's steps. Any structure here was then relaxed on r²SCAN+rVV10's own forces, with a cutoff of 400 eV and VASP's standard PAW datasets for most non-metals. Those settings also gave the vibrations, and leave multiple bonds such as N₂'s about 1% too long. Energies are single points at those structures, with more accurate datasets and a cutoff of 600 eV, in r²SCAN+rVV10, rev-vdW-DF2, PBE0-D3(BJ) and r²SCAN. The last lacks long-range dispersion, and any of them may prefer another site or path than the first's. Spin is assumed to be absent. Energies have no zero-point or thermal term, unless they say so.", "cells": "The film is modelled by 6 periodic cells, with no surface, which were chosen from 32 for a low energy, a wide gap and few dangling bonds. First the learned potential PET-MAD-S 1.6 quenched 1 from the melt at a median of about 60 K/ps, with springs to keep hot anions from pairing; learned NEP potentials quenched 5 from the melt at a median of about 4 K/ps and a chosen density, with springs against gas molecules, and the learned PET-MAD-S 1.6 annealed those. r²SCAN, in an earlier build of our DFT code, then aged each by keeping whichever of over 100 local disturbances lowered it, and r²SCAN+rVV10 relaxed it to zero stress. This case tried 5 of them, with their atoms relaxed again in VASP.", "check_against_measurements": "This case has no verdict of its own. r²SCAN+rVV10's medians, with zero-point energy, were compared with measurements by marks that were set beforehand. Plain, melt-quenched amorphous SiO₂ passes, against silica glass. For He, Ne, H₂, O₂, Ar and N₂ the barriers to diffusion are off by 0.11 eV (14%) on average, and the permeabilities, at 200 to 1,000 °C, by a factor of 5. With Kr too, the permeabilities' activation energies are off by 0.16 eV (19%). Ar's barriers are too high, and O₂'s and N₂'s too low. SiO₂ of ordinary density that was built by bond switching is too open: its permeabilities are about 30 times too high, and their activation energies just miss their mark of 25%. A looser set of four barriers to diffusion, whose real films may differ from these cells, is off by 44%, and misses its mark of 35%. He's in amorphous ZrSiO₄ is within 1%, and water's is too low by under 10% in SiO₂ and by about a quarter in porous SiCOH, but H₂'s in hydrogenated carbon is six times too high. Against membranes that probably have pores or defects, with no mark, the activation energies of He and H₂ in SiC:H are six to eight times too high, and in the most methylated SiCOH, He's is about 20% too high and CO₂'s a third of the measured one. So a deposited film may pass a gas far more easily than these cells do.", "known_errors": "These are of the barrier to permeation in r²SCAN+rVV10, with percentages of the values' mean size. A case's cells scatter by 0.42 eV (37%) on average, as a standard deviation, so a median of five is itself rough. In cells of 22 films, nearly all of light elements, eight k-points or single points in a second code (our DFT code) each moved it by under 0.01 eV (under 1%) on average. Relaxing at the final settings moved it by 0.02 eV (1%), mostly through one cell that fell by a fifth. In the learned potential, eight copies of the cell with one molecule lowered it by 0.04 eV (3%) on average, and by up to 0.12 eV, in the 20 that converged. A harder search from another seed gave the same value, to 0.03 eV, in 24 of 28 cells, a lower one in two, a higher one in one, and no path in one. ", "film_alone": {"atoms_in_a_cell": {"N": 44, "O": 22, "Si": 44}, "density_g_per_cm3": 2.83, "median_gap_at_Γ_eV": {"r²SCAN+rVV10": 3.74, "rev-vdW-DF2": 3.25, "PBE0-D3(BJ)": 5.47, "r²SCAN": 3.81}}, "definitions": "A cell's path is the lowest that was found on which the gas can go on without end, in any one direction, through the periodic film. A window is a narrow place between two voids, and a top is a maximum of the energy along a path. The barrier to permeation is the highest top's energy minus the free gas's, and is negative where the whole path lies below that. The barrier to diffusion is that top's energy minus the cell's lowest site's, for a gas that has come to equilibrium among the sites. The gas has to stay whole, with no new covalent bond, though it may bind to a metal's ion, and H₂O, NH₃, HF and H₂ to any cation. Nothing here includes pinholes, cracks, grain boundaries, pores wider than a cell or transport after a reaction, any of which can carry far more in a real film. The potential searched the windows, dropping any hop in which the gas reacts, and it alone shows that a path joins up. DFT converged those of its tops that could be the highest, and their rivals, and then relaxed to both sides of the highest. A ring is a loop of the film's bonds at that top. The gas is followed in straight lines from the top to the minima on both sides, and may cross the smallest ring well before or after the top, which counts only if that ring is still whole. A larger ring is also named if one was found around the gas at the top. A top's lowest vibration is taken for the one along the path, and is left out. The gas's vibrations are harmonic, with the film held. One whose force constant is negative or under 0.05 eV/Å² is listed as soft, and is raised to that wherever it's used. The film's strain energy is that of its atoms as they stand, with the gas taken away, minus the relaxed film's. Two of the film's atoms count as bonded up to 0.33 Å beyond their covalent radii's sum, but not a metal to a metal, Si or Ge, nor two cations that only share an edge. A bond is listed as broken or made only if their distance also changes by more than 0.5 Å.", "cells_with_a_value": 5, "median_barrier_to_permeation_eV": {"r²SCAN+rVV10": 0.93, "rev-vdW-DF2": 0.99, "PBE0-D3(BJ)": 0.88, "r²SCAN": 0.98}, "methods_with_dispersion_agree_on_that": {"on_the_sign": true, "spread_eV": 0.11, "as_a_percent_of_r²SCAN+rVV10's": 12}, "median_barrier_to_diffusion_eV": {"r²SCAN+rVV10": 0.87, "rev-vdW-DF2": 0.89, "PBE0-D3(BJ)": 0.86, "r²SCAN": 0.87}, "r²SCAN+rVV10's_medians_with_the_gas's_zero-point_energy_eV": {"permeation": 1.0, "diffusion": 0.91}, "rough_permeability": {"about": "By transition-state theory at each cell's highest top alone: (kT/h) × (q_top/q_gas) × exp(−E/kT) × L²/(3V) ÷ RT. E is the barrier to permeation with no zero-point energy, L the path's repeat and V the cell's volume. q_top is the partition function of the gas's vibrations there, less the lowest, and q_gas the free ideal gas's in a unit volume, both from the bottoms of their wells. Every method takes r²SCAN+rVV10's vibrations. For a dilute gas, the flux through a film is this times the difference in pressure, divided by the thickness. It leaves out other paths and tops, tunnelling, the film's own motion and any change in the film on heating. It's therefore uncertain by a power of ten at best, and by many where the barrier is high, the film is cold or the cells differ.", "median_log10_of_mol_per_m_s_Pa": {"25 °C": {"r²SCAN+rVV10": -29.6, "rev-vdW-DF2": -30.6, "PBE0-D3(BJ)": -29.0, "r²SCAN": -30.6}, "200 °C": {"r²SCAN+rVV10": -23.6, "rev-vdW-DF2": -24.2, "PBE0-D3(BJ)": -23.3, "r²SCAN": -24.1}, "400 °C": {"r²SCAN+rVV10": -20.5, "rev-vdW-DF2": -20.9, "PBE0-D3(BJ)": -20.4, "r²SCAN": -20.9}, "900 °C": {"r²SCAN+rVV10": -17.4, "rev-vdW-DF2": -17.6, "PBE0-D3(BJ)": -17.4, "r²SCAN": -17.7}}, "r²SCAN+rVV10's_in_each_cell": {"25 °C": [-34.2, -29.2, -40.3, -29.6, -26.4], "200 °C": [-26.6, -23.4, -30.3, -23.6, -21.6], "400 °C": [-22.7, -20.4, -25.2, -20.5, -19.2], "900 °C": [-18.8, -17.4, -20.1, -17.4, -16.7]}}, "by_cell": {"cell 1": {"search": "The potential tried 72 windows and relaxed 19 hops among 15 sites, in 9,552 force calls. The path repeats after 10.8 Å. DFT was run at 2 of its 4 tops, and at 1 of rival paths.", "highest_top": {"energy_above_the_free_gas_eV": {"r²SCAN+rVV10": 1.17, "rev-vdW-DF2": 1.25, "PBE0-D3(BJ)": 1.14, "r²SCAN": 1.23}, "r²SCAN+rVV10": {"it_is": "a converged saddle", "zero-point_energy_above_the_free_gas's_eV": 0.08, "gas's_wavenumbers_per_cm": [580, 770], "nearest_contacts_Å": "He···O 2.02, He···N 2.13, He···N 2.24, He···O 2.28, He···Si 2.40, He···Si 2.41", "gas's_Bader_charge": -0.05, "from_its_centre_to_the_untouched_film's_nearest_atom_Å": 1.88, "film's_largest_move_Å": "O 0.14", "film's_strain_energy_eV": 0.15, "film's_bonds_changed": "none", "film's_atoms_within_4_Å_of_that_centre": "O -0.04 -1.84 0.82; N -0.84 1.38 -1.39; N 1.36 0.48 1.71; O -0.67 -1.38 -1.69; Si 0.17 1.76 1.62; Si 0.80 1.90 -1.25; Si -1.47 -0.03 -2.15; Si -0.98 -2.38 -0.41; Si 2.60 0.29 0.38; N 2.20 0.92 -1.23; N 0.73 2.63 0.30; N -1.58 1.40 2.06; Si 1.52 -2.15 1.33; N 2.78 -1.42 0.42; N -3.11 -0.21 -1.56; Si 1.39 -0.19 3.36; Si -1.71 2.84 -1.53; N -2.68 -2.64 -0.43; N 1.73 -1.87 3.03"}}, "barrier_to_diffusion_eV": {"r²SCAN+rVV10": 1.2, "rev-vdW-DF2": 1.28, "PBE0-D3(BJ)": 1.16, "r²SCAN": 1.2}, "the_step_across_that_top_in_r²SCAN+rVV10": {"gas's_move_Å": 6.2, "film's_largest_move_Å": 0.1, "smallest_ring_found_that_the_gas_passes_through": "Si₅N₃O₂", "larger_ring_found_around_the_gas_at_the_top": "Si₆N₄O₂", "top_above_the_minima_on_its_two_sides,_at_the_relaxations'_settings_eV": [1.16, 0.75]}}, "cell 2": {"search": "The potential tried 72 windows and relaxed 15 hops among 17 sites, in 7,241 force calls. The path repeats after 10.7 Å. DFT was run at 1 of its 3 tops, and at 0 of rival paths.", "highest_top": {"energy_above_the_free_gas_eV": {"r²SCAN+rVV10": 0.89, "rev-vdW-DF2": 0.92, "PBE0-D3(BJ)": 0.88, "r²SCAN": 0.95}, "r²SCAN+rVV10": {"it_is": "a converged saddle", "zero-point_energy_above_the_free_gas's_eV": 0.07, "gas's_wavenumbers_per_cm": [470, 670], "nearest_contacts_Å": "He···N 2.23, He···Si 2.27, He···O 2.28, He···N 2.38, He···Si 2.39, He···N 2.40", "gas's_Bader_charge": -0.05, "from_its_centre_to_the_untouched_film's_nearest_atom_Å": 2.1, "film's_largest_move_Å": "O 0.15", "film's_strain_energy_eV": 0.1, "film's_bonds_changed": "none", "film's_atoms_within_4_Å_of_that_centre": "N 1.03 1.86 -0.67; Si -0.16 -2.10 0.86; O -0.08 -0.99 2.05; N -1.23 -1.96 -0.57; Si -2.08 -0.46 -1.07; N -1.53 1.20 -1.41; Si -0.63 2.33 -0.51; N 1.52 -1.90 0.54; Si 2.02 1.58 0.65; Si 1.69 -0.90 2.06; N 1.64 0.95 2.13; O -1.07 2.41 1.08; O 1.97 -0.05 -2.37; O -3.12 -0.42 0.17; O 3.20 0.71 -0.01; Si 2.12 1.52 -2.02; Si 2.52 -2.66 -0.57; N -2.61 -0.46 -2.74; Si -1.95 1.14 -3.11; O -0.34 -3.53 1.64"}}, "barrier_to_diffusion_eV": {"r²SCAN+rVV10": 0.87, "rev-vdW-DF2": 0.89, "PBE0-D3(BJ)": 0.86, "r²SCAN": 0.87}, "the_step_across_that_top_in_r²SCAN+rVV10": {"gas's_move_Å": 5.4, "film's_largest_move_Å": 0.1, "smallest_ring_found_that_the_gas_passes_through": "Si₅N₄O", "top_above_the_minima_on_its_two_sides,_at_the_relaxations'_settings_eV": [0.39, 0.74]}}, "cell 3": {"search": "The potential tried 74 windows and relaxed 30 hops among 19 sites, in 14,089 force calls. The path repeats after 15.5 Å. DFT was run at 1 of its 4 tops, and at 2 of rival paths.", "highest_top": {"energy_above_the_free_gas_eV": {"r²SCAN+rVV10": 1.55, "rev-vdW-DF2": 1.6, "PBE0-D3(BJ)": 1.52, "r²SCAN": 1.61}, "r²SCAN+rVV10": {"it_is": "a converged saddle", "zero-point_energy_above_the_free_gas's_eV": 0.09, "gas's_wavenumbers_per_cm": [520, 860], "nearest_contacts_Å": "He···O 1.99, He···N 2.15, He···Si 2.16, He···N 2.18, He···Si 2.18, He···O 2.35", "gas's_Bader_charge": -0.05, "from_its_centre_to_the_untouched_film's_nearest_atom_Å": 1.58, "film's_largest_move_Å": "O 0.42", "film's_strain_energy_eV": 0.37, "film's_bonds_changed": "none", "film's_atoms_within_4_Å_of_that_centre": "O -0.61 -0.18 -1.88; N 0.47 1.50 1.47; Si -0.35 0.05 2.13; N 0.20 -1.55 1.51; Si 0.91 0.44 -1.93; O 1.01 1.83 -1.08; O -1.93 0.28 1.54; Si 0.25 2.62 0.15; Si -0.39 -2.67 0.31; N -1.72 -2.27 -0.69; N 2.39 -0.48 -1.64; Si -1.45 -1.52 -2.22; N 0.80 -2.86 -0.99; Si 2.35 -2.05 -0.91; O 2.71 -1.69 0.63; Si 1.77 -2.21 1.84; N -1.20 3.26 -0.61; N -0.19 0.12 3.74; N 1.00 0.65 -3.56; Si 1.22 2.72 2.41; Si -3.30 -2.16 -0.12; N -3.90 -0.60 -0.46"}}, "barrier_to_diffusion_eV": {"r²SCAN+rVV10": 1.55, "rev-vdW-DF2": 1.59, "PBE0-D3(BJ)": 1.52, "r²SCAN": 1.55}, "the_step_across_that_top_in_r²SCAN+rVV10": {"gas's_move_Å": 7.1, "film's_largest_move_Å": 0.1, "smallest_ring_found_that_the_gas_passes_through": "Si₅N₃O₂", "top_above_the_minima_on_its_two_sides,_at_the_relaxations'_settings_eV": [1.55, 1.16]}}, "cell 4": {"search": "The potential tried 74 windows and relaxed 32 hops among 21 sites, in 9,944 force calls. The path repeats after 15.2 Å. DFT was run at 3 of its 10 tops, and at 3 of rival paths.", "highest_top": {"energy_above_the_free_gas_eV": {"r²SCAN+rVV10": 0.93, "rev-vdW-DF2": 0.99, "PBE0-D3(BJ)": 0.88, "r²SCAN": 0.98}, "r²SCAN+rVV10": {"it_is": "a converged saddle", "zero-point_energy_above_the_free_gas's_eV": 0.08, "gas's_wavenumbers_per_cm": [530, 720], "nearest_contacts_Å": "He···O 2.04, He···N 2.21, He···N 2.26, He···Si 2.30, He···N 2.38, He···Si 2.46", "gas's_Bader_charge": -0.04, "from_its_centre_to_the_untouched_film's_nearest_atom_Å": 1.91, "film's_largest_move_Å": "O 0.15", "film's_strain_energy_eV": 0.11, "film's_bonds_changed": "none", "film's_atoms_within_4_Å_of_that_centre": "O 1.39 -1.37 -0.61; N -2.02 -0.17 -0.88; N -1.21 1.45 1.24; Si 0.51 1.76 1.40; N 2.02 0.90 0.87; Si 2.40 -0.10 -0.54; Si -2.44 0.37 0.70; Si -1.58 0.84 -2.22; O 0.92 -0.82 2.94; N 2.38 0.69 -2.08; O 1.31 2.84 -1.23; Si 2.02 -2.72 0.09; N -0.21 1.49 -3.06; Si -2.84 -1.63 -1.28; Si 1.33 1.99 -2.58; O -2.18 2.28 -1.64; N 0.52 -3.54 0.37; O -3.18 -0.72 1.62; N 0.72 1.93 3.10; N 0.70 3.47 1.21; O -2.83 -2.52 0.01; N -1.74 -0.29 -3.55; Si -2.28 2.78 1.68"}}, "barrier_to_diffusion_eV": {"r²SCAN+rVV10": 0.85, "rev-vdW-DF2": 0.88, "PBE0-D3(BJ)": 0.81, "r²SCAN": 0.85}, "the_step_across_that_top_in_r²SCAN+rVV10": {"gas's_move_Å": 2.6, "film's_largest_move_Å": 0.0, "smallest_ring_found_that_the_gas_passes_through": "Si₇N₆O", "top_above_the_minima_on_its_two_sides,_at_the_relaxations'_settings_eV": [0.63, 0.3]}}, "cell 5": {"search": "The potential tried 71 windows and relaxed 10 hops among 21 sites, in 5,366 force calls. The path repeats after 10.6 Å. DFT was run at 2 of its 3 tops, and at 0 of rival paths.", "highest_top": {"energy_above_the_free_gas_eV": {"r²SCAN+rVV10": 0.73, "rev-vdW-DF2": 0.82, "PBE0-D3(BJ)": 0.68, "r²SCAN": 0.78}, "r²SCAN+rVV10": {"it_is": "a converged saddle", "zero-point_energy_above_the_free_gas's_eV": 0.06, "gas's_wavenumbers_per_cm": [340, 700], "nearest_contacts_Å": "He···O 2.09, He···N 2.21, He···N 2.31, He···Si 2.39, He···Si 2.48, He···N 2.57", "gas's_Bader_charge": -0.04, "from_its_centre_to_the_untouched_film's_nearest_atom_Å": 1.97, "film's_largest_move_Å": "O 0.13", "film's_strain_energy_eV": 0.09, "film's_bonds_changed": "none", "film's_atoms_within_4_Å_of_that_centre": "O 1.27 1.52 0.66; N -0.75 -2.06 0.30; N -0.96 1.94 -0.79; Si 0.97 -2.18 -0.11; Si -2.18 -1.15 -0.26; N 1.42 -1.50 -1.53; Si 0.55 2.64 -0.25; Si -2.09 1.76 0.54; O -1.13 1.74 1.90; N -2.95 0.25 0.46; N -2.24 -1.21 -2.02; N 1.91 -2.16 1.52; Si 2.85 1.40 0.90; O 3.44 0.65 -0.37; O 1.50 2.90 -1.53; Si -0.06 2.88 2.43; N 3.00 0.50 2.32; Si -1.46 2.87 -2.17; Si -1.71 -3.49 0.15; Si 2.52 -1.15 2.78; N 0.48 3.84 0.99"}}, "barrier_to_diffusion_eV": {"r²SCAN+rVV10": 0.79, "rev-vdW-DF2": 0.89, "PBE0-D3(BJ)": 0.74, "r²SCAN": 0.79}, "the_step_across_that_top_in_r²SCAN+rVV10": {"gas's_move_Å": 6.5, "film's_largest_move_Å": 0.1, "smallest_ring_found_that_the_gas_passes_through": "Si₆N₅O", "top_above_the_minima_on_its_two_sides,_at_the_relaxations'_settings_eV": [0.8, 0.46]}}}, "run_times": ["r²SCAN+rVV10 relaxation and vibrations of the free gas, in VASP (1 atoms): 45 s on 16 vCPUs (AMD EPYC).", "single points in r²SCAN+rVV10, then rev-vdW-DF2, then r²SCAN, then PBE0-D3(BJ), in VASP, 16 runs (1 to 111 atoms): 185 to 1,944 s each on 16 vCPUs (AMD EPYC, Intel Xeon).", "r²SCAN+rVV10 relaxation of the film alone, in VASP, 6 runs (110 atoms): 142 to 251 s each on 16 vCPUs (AMD EPYC, Intel Xeon).", "the search for sites and paths with the learned potential PET-MAD-S 1.6, 5 runs (111 atoms): 1,279 to 1,793 s each on 16 vCPUs (AMD EPYC, Intel Xeon).", "r²SCAN+rVV10 relaxation of the gas at a site, in VASP, 20 runs (111 atoms): 117 to 285 s each on 16 vCPUs (AMD EPYC, Intel Xeon).", "r²SCAN+rVV10 search for the saddle at a top, in VASP, 15 runs (111 atoms): 221 to 459 s each on 16 vCPUs (AMD EPYC, Intel Xeon).", "r²SCAN+rVV10 relaxations from both sides of the highest top, in VASP, 5 runs (111 atoms): 623 to 1,510 s each on 16 vCPUs (AMD EPYC, Intel Xeon).", "single points in r²SCAN+rVV10, in VASP, 10 runs (110 atoms): 177 to 423 s each on 16 vCPUs (AMD EPYC, Intel Xeon).", "r²SCAN+rVV10 vibrations of the gas in the held film, in VASP, 10 runs (111 atoms): 218 to 423 s each on 16 vCPUs (AMD EPYC, Intel Xeon)."]}